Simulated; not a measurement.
{"formula": "InNbO4", "space_group": "P2/c", "property": "relaxed structure and ground state", "method": {"name": "r²SCAN+D3", "program": "dft", "in_general": "The crystal is relaxed with density functional theory in a plane-wave PAW code, using r²SCAN+D3, with spin. That is r²SCAN, a meta-GGA functional, with the D3(BJ) correction for dispersion forces. DFT starts from a learned potential's guess (PET-MAD or PET-OMat) where that lies near the starting structure, and from the starting structure too where the guess goes far. A few collinear magnetic orders are tried wherever a moment survives, and the relaxation keeps the starting symmetry unless such an order lowers it. All this is at 0 K, for perfectly ordered crystals, without zero-point energy, spin–orbit coupling or a Hubbard U. D3 adds an attraction between pairs of atoms, whose strength goes by their elements and their numbers of neighbours. It is used with Becke–Johnson damping and without its three-body term. D4 has one, but its pair terms differ too, since they depend on charges and have other fitted numbers. In the binding between layers, chains or molecules, that difference outweighed the triples in about half of 38 crystals that we compared. For some elements the pairs' strength can change abruptly with the number of neighbours, which put steps of up to 75 meV per atom in the energies of their measured crystals as we scaled the cells. Such steps turned up with Cr, Mn, Fe, Co, Ni, Ge, Mo, Tc, Ru, Pd, In, Sn, W, Re, Tl and Pb, though seldom with some of them."}, "notes": ["The dispersion term of r²SCAN+D3 can change abruptly with an atom's number of neighbours. As we scaled measured crystals' cells, this put steps of up to 5 meV per atom in the energies of some with In. We didn't check this crystal or its elements' references for such a step. One could make its cell and energy wrong."], "values": {"volume_Å3_per_atom": 12.0, "density_g_per_cm3": 6.27, "formation_energy_eV_per_atom": -2.53, "band_gap_eV": 3.8, "least_direct_gap_eV": 3.91, "magnetic_order": "none"}, "structure": {"cell": {"a": 4.849, "b": 5.777, "c": 5.141, "beta": 91.01}, "sites": [["In", "2e", 0, 0.1817, 0.25], ["Nb", "2f", 0.5, 0.6788, 0.25], ["O", "4g", 0.2405, 0.1176, 0.598], ["O", "4g", 0.2844, 0.3981, 0.061]], "relaxed_in": "r²SCAN+D3", "starting_structure": "a measured one from the Crystallography Open Database", "before_relaxation": {"space_group": "P2/c", "cell": {"a": 4.835, "b": 5.771, "c": 5.144, "beta": 91.13}, "sites": [["In", "2e", 0, 0.1825, 0.25], ["Nb", "2f", 0.5, 0.6779, 0.25], ["O", "4g", 0.24, 0.118, 0.599], ["O", "4g", 0.283, 0.398, 0.062]]}}, "measured": ["Measured at an unlisted temperature: a = 4.835 Å, b = 5.771 Å, c = 5.144 Å and β = 91.13° (Brixner and Chen, Materials Research Bulletin 15, 607, 1980; COD 1524100). The relaxed volume is 0.3% larger. In the measured cell, the relaxed fractional coordinates put every atom within 0.01 Å of its measured place."], "notes_on_the_results": {"notes": ["Relaxed InNbO₄: space group P2/c, 12 atoms in the primitive cell, 12.00 Å³ per atom, 6.27 g/cm³", "Neighbours: In has 6 O (2 at 2.11, 2 at 2.15 and 2 at 2.23 Å) [InO₆ octahedron, angles 79 to 107°]. Nb has 6 O (2 at 1.88, 2 at 1.98 and 2 at 2.15 Å) [NbO₆ octahedron, uneven bonds, angles 74 to 103°]. O1 has 1 Nb at 1.88 Å and 2 In at 2.15 and 2.23 Å. O2 has 2 Nb at 1.98 and 2.15 Å and 1 In at 2.11 Å. The shortest Nb–Nb distance is 3.30 Å, In–In 3.32 Å and In–Nb 3.59 Å.", "Formation energy: −2.530 eV per atom, from fcc In (space group Fm-3m, not its usual form), bcc Nb (space group Im-3m) and O₂ molecules.", "Magnetism: no moments survive from a start with parallel spins.", "Band gap (r²SCAN+D3): 3.80 eV, indirect, from a point near k = (0.31, 0, −0.25) to a point near k = (0.16, 0, 0.49). The least direct gap is 3.91 eV, at the zone-boundary point k = (0, 0.5, 0). Here k is in the reciprocal axes of the conventional cell."]}, "run_times": {"this_calculation": ["r²SCAN+D3 single point, 2 runs (12 atoms): 7 s (72 k-points, spin-polarised) and 10 s (256 k-points) on 4 vCPUs (AMD EPYC).", "r²SCAN+D3 relaxation (12 atoms, 72 k-points, 6 steps): 8 s on 4 vCPUs (AMD EPYC).", "r²SCAN+D3 single point with band energies (12 atoms, 72 k-points, bands at 148 k-points): 7 s on 16 vCPUs (Intel Xeon).", "r²SCAN+D3 single point with band energies, 2 runs (12 atoms, 72 k-points): 6 s (bands at 54 k-points) and 6 s (bands at 30 k-points) on 4 vCPUs (AMD EPYC).", "s-dftd3, D3 dispersion energies at several volumes (12 atoms): 1 s on 4 vCPUs (AMD EPYC).", "Together these used 4.4 vCPU-minutes."]}}